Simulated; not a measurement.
{"material": "amorphous SiO₂/largely crystalline HfO₂ with an oxide layer of 75% Sn and 25% Ce", "family": "dipole layers between amorphous silica and largely crystalline hafnia", "design": {"dopant": "Sn", "codopant": "Ce", "share": 25}, "added_cations_1e14_per_cm2": {"Ce": 1.81, "Sn": 5.44}, "method": "Learned potentials made this structure. NEP89 quenched the two films, and PET-MAD relaxed them, and then, with every mass set to 25 u, melted the middle of the stack at 5000 K, held it at 3200 K for 4.5 ps, cooled it to 1400 K in 9 ps and then to 100 K, and relaxed it. r²SCAN at 500 eV (PAW, Γ point, dipole correction) then relaxed it for up to 12 steps, towards 0.12 eV/Å. Atoms tagged 0 stayed where the potentials put them, and those tagged 2 moved as one body. The undoped stacks' and crystalline oxides' values were calculated beforehand in the DFT code, with the same PAW files. A threshold shift is the vacuum step of a blank, which is the same stack with a layer of HfO₂, less this stack's.", "check_against_measurements": "This method missed its check: for six elements, differences between mean shifts were 0.32 V off, where 0.25 was allowed and predicting no change gives 0.44. That supports a large change's direction, and not its size. The other quantities are unchecked. No measured shift was compared for Ce. No measured shift was compared for Sn.", "limits": "There is no silicon channel, gate metal or fixed charge, and the layer was put at the interface by hand. The potentials have no explicit long-range electrostatics. PET-MAD's energies favour large dipoles more than r²SCAN's do, so it probably exaggerates differences between layers. The slab's free faces can set its gap. The melt's height is fixed by an assumed volume for each oxide, which the added thickness mostly repeats.", "note": "This is one small glass. Its step scatters from glass to glass by 0.6 to 1.2 V, depending on the layer, so only the mean of many is a prediction. A state's shares are as the DFT code divides it among the atoms, and another division would give other shares.", "zero_of_the_shifts": "The blank only adds HfO₂ to HfO₂, which should shift nothing, yet its vacuum step lies 0.26 ± 0.05 V from that of the stack with no layer, for an unknown cause. So the zero of these shifts is unsure by about that much, and those from the blank were mostly more negative than the measured ones. This layer's mean shift is negative from the blank and positive from the stack with no layer, so the calculation doesn't show which way it moves a threshold.", "threshold_shift_of_all_cells_V": {"mean": -0.17, "standard_error": 0.061, "cells": 120, "mean_from_the_stack_with_no_layer": 0.108}, "r2SCAN": {"vacuum_step_hafnia_less_silica_eV": -2.014, "slab_gap_eV": 1.627, "highest_filled_state_shares": {"Si": 0.01, "O": 0.93, "Hf": 0.01, "Sn": 0.02, "Ce": 0.03}, "lowest_empty_state_shares": {"Si": 0.0, "O": 0.04, "Hf": 0.0, "Sn": 0.0, "Ce": 0.96}, "threshold_shift_V": 0.173, "largest_force_left_eV_per_angstrom": 0.089, "dopants": {"Ce": {"effective_coordination_number": 4.79, "oxygen_bond_angstrom": 2.208, "share_of_its_oxygens_on_Si": 0.67, "share_of_its_oxygens_on_Hf": 0.0}, "Sn": {"effective_coordination_number": 4.56, "oxygen_bond_angstrom": 1.99, "share_of_its_oxygens_on_Si": 0.41, "share_of_its_oxygens_on_Hf": 0.36}}, "Si_O_Si_bridges": 40, "oxygens_on_one_Si": 16, "O_O_bonds": 0}, "structure_from_the_learned_potentials": {"cell_angstrom": [10.5, 10.5, 30.0], "elements": "Si O O O O Si Si O O O Si O Si O O Si Si O Si Si O O O O O O O Si O O Si O O O O O O O Si O Si Si O O Si O Si O O O O Si O O O O Si O O O Si O O Si O O Si O O Si Si Si O O O O Hf O O Hf Hf O O O O O Hf O O O O O Hf O O O Hf O O O O O O Hf O O Hf Hf Hf O O O O O Hf O O Hf Hf Hf O O Hf O O Hf O O O O Hf Hf O O Hf O Hf O Hf Hf O Hf Hf O O O O O Sn Sn O Ce O O Sn Ce Sn Sn O O Sn O O O O O O O", "tags": "111110100100100011010101010011010011110010011010100100100001111001011011112111211211121112121122212211112122121221111112222221212122112222122222111111111111111111111111", "positions_angstrom": [[9.251, 2.188, 17.108], [9.113, 0.431, 10.676], [5.146, 7.052, 12.163], [2.305, 0.414, 12.176], [1.674, 0.925, 15.378], [1.683, 9.349, 6.216], [9.14, 6.946, 9.896], [3.358, 4.165, 8.812], [4.925, 0.256, 5.973], [8.612, 8.384, 10.408], [9.61, 0.079, 6.4], [5.833, 0.377, 8.44], [3.121, 1.745, 11.734], [0.012, 7.313, 9.092], [5.95, 8.423, 5.644], [5.747, 9.278, 8.71], [8.059, 1.624, 10.302], [4.522, 1.764, 12.49], [7.364, 8.308, 6.488], [6.02, 1.103, 12.542], [2.105, 6.207, 8.059], [9.386, 6.028, 11.192], [8.967, 1.576, 6.222], [1.987, 8.636, 18.984], [4.511, 8.769, 7.765], [5.322, 8.757, 10.185], [7.072, 8.589, 8.071], [4.584, 9.181, 6.17], [2.068, 2.957, 12.162], [2.922, 8.496, 11.363], [1.116, 0.447, 8.521], [5.949, 10.284, 13.462], [8.209, 4.13, 6.912], [3.106, 8.949, 5.493], [10.136, 3.045, 16.077], [5.36, 5.401, 14.362], [6.637, 1.069, 10.981], [8.381, 9.324, 12.844], [8.014, 2.541, 7.144], [8.266, 6.064, 8.812], [9.19, 9.483, 11.486], [0.682, 6.831, 7.687], [0.907, 7.991, 6.609], [0.291, 9.13, 11.858], [4.298, 7.698, 10.929], [1.533, 2.036, 8.506], [7.61, 3.489, 12.515], [8.243, 2.182, 8.716], [1.697, 5.116, 10.61], [2.145, 10.183, 7.528], [6.48, 2.259, 6.736], [1.748, 9.629, 11.344], [10.131, 0.107, 7.958], [10.202, 5.732, 7.031], [6.925, 2.247, 13.279], [7.892, 6.78, 6.319], [8.597, 5.654, 7.263], [3.987, 2.076, 7.546], [8.492, 9.428, 6.08], [7.082, 4.828, 17.067], [1.949, 4.634, 12.136], [3.833, 6.489, 9.958], [8.382, 2.963, 11.178], [5.31, 1.259, 7.177], [0.48, 10.253, 5.522], [3.466, 1.905, 10.165], [3.064, 2.584, 8.744], [1.427, 10.237, 9.9], [3.23, 5.178, 12.887], [2.675, 5.5, 9.379], [6.02, 5.934, 12.986], [5.848, 5.865, 16.944], [2.461, 0.701, 18.496], [3.743, 2.909, 20.447], [2.003, 9.404, 22.694], [7.748, 2.056, 16.584], [7.166, 9.534, 19.061], [5.347, 8.482, 18.948], [9.002, 9.404, 22.692], [3.725, 9.591, 19.317], [1.922, 7.124, 20.443], [3.754, 9.077, 24.506], [3.703, 8.112, 20.789], [8.886, 8.349, 18.698], [0.423, 0.35, 20.622], [1.999, 1.431, 22.492], [0.384, 4.608, 18.957], [0.318, 5.636, 20.81], [3.974, 5.512, 20.798], [5.502, 4.152, 22.692], [0.395, 2.928, 20.378], [9.003, 4.155, 22.696], [5.48, 7.032, 20.443], [5.591, 3.137, 18.711], [3.752, 1.384, 24.446], [0.251, 6.637, 24.457], [3.754, 0.016, 22.976], [5.351, 0.558, 18.898], [7.253, 6.635, 24.452], [2.004, 4.155, 22.691], [0.127, 8.165, 20.501], [7.004, 0.264, 20.856], [2.18, 5.718, 19.027], [5.591, 1.826, 20.447], [0.255, 3.826, 24.505], [7.237, 8.089, 20.608], [5.502, 7.931, 24.082], [0.252, 0.018, 22.977], [7.324, 4.396, 19.022], [7.251, 3.826, 24.507], [9.185, 3.026, 18.537], [0.252, 9.079, 24.505], [9.0, 1.432, 22.495], [3.682, 0.353, 20.872], [3.862, 4.468, 19.034], [5.599, 5.836, 18.736], [2.319, 3.532, 15.325], [9.165, 1.771, 20.414], [8.947, 6.998, 20.391], [9.002, 7.932, 24.083], [9.004, 6.683, 22.498], [3.754, 6.635, 24.454], [5.502, 2.68, 24.082], [5.5, 1.43, 22.496], [0.252, 1.385, 24.448], [2.065, 1.756, 20.269], [7.251, 9.077, 24.506], [4.412, 1.865, 16.212], [5.5, 6.678, 22.498], [0.617, 8.819, 16.784], [9.003, 2.68, 24.081], [2.002, 7.932, 24.086], [9.018, 5.526, 19.06], [7.146, 5.54, 20.808], [0.253, 5.27, 22.983], [5.504, 9.402, 22.69], [3.753, 5.269, 22.981], [7.253, 1.384, 24.453], [0.028, 9.522, 18.87], [7.253, 5.267, 22.98], [2.001, 6.683, 22.501], [2.003, 2.68, 24.078], [7.254, 0.018, 22.979], [3.752, 3.826, 24.506], [10.005, 0.957, 13.947], [0.313, 5.479, 17.194], [10.178, 0.813, 17.276], [8.745, 4.095, 13.518], [0.723, 6.941, 16.044], [6.014, 1.345, 17.11], [0.642, 4.892, 13.062], [7.126, 8.822, 14.634], [6.124, 7.262, 16.249], [8.822, 0.31, 19.168], [2.539, 2.017, 16.779], [0.388, 2.754, 14.124], [3.487, 5.134, 14.922], [10.495, 10.298, 15.519], [2.155, 3.258, 18.368], [6.544, 4.657, 12.103], [9.32, 5.988, 13.133], [9.918, 7.118, 14.592], [6.71, 9.995, 17.062], [7.415, 2.831, 20.466], [4.347, 5.084, 16.834], [2.493, 6.787, 15.289], [8.768, 9.4, 15.556], [7.405, 6.719, 13.424]]}, "structure_after_r2SCAN": {"cell_angstrom": [10.5, 10.5, 30.0], "elements": "Si O O O O Si Si O O O Si O Si O O Si Si O Si Si O O O O O O O Si O O Si O O O O O O O Si O Si Si O O Si O Si O O O O Si O O O O Si O O O Si O O Si O O Si O O Si Si Si O O O O Hf O O Hf Hf O O O O O Hf O O O O O Hf O O O Hf O O O O O O Hf O O Hf Hf Hf O O O O O Hf O O Hf Hf Hf O O Hf O O Hf O O O O Hf Hf O O Hf O Hf O Hf Hf O Hf Hf O O O O O Sn Sn O Ce O O Sn Ce Sn Sn O O Sn O O O O O O O", "tags": "111110100100100011010101010011010011110010011010100100100001111001011011112111211211121112121122212211112122121221111112222221212122112222122222111111111111111111111111", "positions_angstrom": [[9.296, 2.593, 16.906], [9.117, 0.527, 10.662], [5.164, 7.205, 12.182], [2.322, 0.491, 12.177], [1.648, 1.252, 15.195], [1.683, 9.349, 6.216], [9.126, 6.991, 9.87], [3.358, 4.165, 8.812], [4.925, 0.256, 5.973], [8.636, 8.453, 10.377], [9.61, 0.079, 6.4], [5.833, 0.377, 8.44], [3.104, 1.84, 11.729], [0.012, 7.313, 9.092], [5.95, 8.423, 5.644], [5.747, 9.278, 8.71], [8.07, 1.724, 10.302], [4.494, 2.0, 12.486], [7.364, 8.308, 6.488], [5.998, 1.359, 12.521], [2.105, 6.207, 8.059], [9.359, 6.091, 11.176], [8.967, 1.576, 6.222], [2.074, 9.119, 18.77], [4.511, 8.769, 7.765], [5.302, 8.789, 10.181], [7.072, 8.589, 8.071], [4.584, 9.181, 6.17], [2.051, 3.071, 12.113], [2.905, 8.548, 11.382], [1.116, 0.447, 8.521], [5.926, 10.571, 13.465], [8.209, 4.13, 6.912], [3.106, 8.949, 5.493], [10.213, 3.42, 15.893], [5.424, 5.544, 14.301], [6.626, 1.253, 10.98], [8.324, 9.47, 12.765], [8.014, 2.541, 7.144], [8.266, 6.064, 8.812], [9.191, 9.576, 11.443], [0.682, 6.831, 7.687], [0.907, 7.991, 6.609], [0.277, 9.232, 11.879], [4.273, 7.75, 10.932], [1.533, 2.036, 8.506], [7.65, 3.698, 12.44], [8.243, 2.182, 8.716], [1.626, 5.151, 10.544], [2.145, 10.183, 7.528], [6.48, 2.259, 6.736], [1.747, 9.695, 11.36], [10.131, 0.107, 7.958], [10.202, 5.732, 7.031], [6.9, 2.515, 13.239], [7.892, 6.78, 6.319], [8.597, 5.654, 7.263], [3.987, 2.076, 7.546], [8.492, 9.428, 6.08], [7.124, 5.296, 16.821], [1.962, 4.751, 12.065], [3.813, 6.499, 10.004], [8.436, 3.074, 11.158], [5.31, 1.259, 7.177], [0.48, 10.253, 5.522], [3.462, 1.912, 10.163], [3.064, 2.584, 8.744], [1.425, 10.262, 9.907], [3.276, 5.321, 12.725], [2.675, 5.5, 9.379], [6.102, 6.118, 12.948], [5.827, 6.243, 16.711], [2.48, 1.16, 18.27], [3.807, 3.432, 20.222], [2.073, 9.975, 22.446], [7.786, 2.52, 16.385], [7.25, 10.039, 18.834], [5.429, 8.975, 18.702], [9.072, 9.975, 22.444], [3.805, 10.084, 19.085], [2.02, 7.619, 20.196], [3.824, 9.649, 24.259], [3.794, 8.647, 20.559], [8.974, 8.848, 18.463], [0.508, 0.878, 20.4], [2.069, 2.003, 22.244], [0.451, 5.088, 18.72], [0.384, 6.167, 20.565], [4.002, 6.068, 20.547], [5.572, 4.724, 22.445], [0.465, 3.453, 20.161], [9.073, 4.727, 22.448], [5.553, 7.542, 20.185], [5.659, 3.617, 18.471], [3.822, 1.956, 24.199], [0.321, 7.208, 24.209], [3.824, 0.588, 22.728], [5.413, 1.052, 18.642], [7.323, 7.207, 24.204], [2.074, 4.727, 22.443], [0.206, 8.678, 20.282], [7.036, 0.791, 20.607], [2.225, 6.205, 18.766], [5.652, 2.338, 20.192], [0.325, 4.397, 24.258], [7.315, 8.607, 20.363], [5.572, 8.503, 23.835], [0.322, 0.59, 22.729], [7.388, 4.894, 18.782], [7.321, 4.398, 24.26], [9.254, 3.469, 18.309], [0.322, 9.651, 24.258], [9.07, 2.003, 22.248], [3.758, 0.884, 20.62], [3.896, 4.947, 18.796], [5.641, 6.301, 18.492], [2.315, 3.853, 15.126], [9.24, 2.306, 20.182], [9.029, 7.508, 20.132], [9.072, 8.504, 23.835], [9.074, 7.255, 22.25], [3.824, 7.207, 24.207], [5.572, 3.252, 23.834], [5.57, 2.002, 22.248], [0.322, 1.957, 24.201], [2.132, 2.274, 20.034], [7.321, 9.648, 24.259], [4.411, 2.256, 15.981], [5.57, 7.25, 22.251], [0.782, 9.192, 16.593], [9.073, 3.252, 23.834], [2.072, 8.504, 23.838], [9.092, 6.003, 18.814], [7.21, 6.071, 20.55], [0.323, 5.842, 22.735], [5.574, 9.974, 22.442], [3.823, 5.841, 22.733], [7.323, 1.956, 24.205], [0.122, 10.014, 18.675], [7.323, 5.839, 22.733], [2.071, 7.255, 22.254], [2.073, 3.252, 23.83], [7.324, 0.59, 22.731], [3.822, 4.398, 24.258], [9.934, 1.172, 13.777], [0.382, 5.847, 16.911], [10.173, 1.182, 17.058], [8.776, 4.304, 13.454], [0.872, 7.337, 15.832], [6.043, 1.802, 16.845], [0.69, 5.084, 13.008], [7.114, 9.11, 14.576], [5.988, 7.656, 16.022], [8.903, 0.79, 19.008], [2.532, 2.399, 16.55], [0.334, 2.985, 13.932], [3.507, 5.404, 14.741], [10.488, 10.583, 15.345], [2.205, 3.698, 18.15], [6.614, 4.879, 12.009], [9.355, 6.206, 13.099], [10.124, 7.457, 14.341], [6.786, 10.47, 16.821], [7.481, 3.356, 20.233], [4.34, 5.438, 16.672], [2.627, 7.13, 15.051], [8.85, 9.562, 15.499], [7.461, 6.901, 13.428]]}, "run_times": ["melt and quench of 2 cells with the learned potential PET-MAD, 64 runs (168 atoms): 2,030 to 7,468 s each on 4 vCPUs (AMD EPYC, Intel Xeon).", "r²SCAN relaxation, 128 runs (168 atoms): 374 to 7,427 s each on 16 vCPUs (AMD EPYC, Intel Xeon).", "HSE06 single point, 3 runs (168 atoms): 549 to 1,929 s each on 16 vCPUs (AMD EPYC, Intel Xeon)."]}